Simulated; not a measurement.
{"formula": "Cu3SbSe4", "space_group": "I-42m", "property": "the band gap as a Kohn–Sham gap plus an explicit derivative discontinuity", "method": {"name": "the GLLB-SC potential, starting from the crystal as relaxed in r²SCAN", "program": "GPAW 26.7.0", "run_in": "GLLB-SC", "in_general": "Kuisma and colleagues' potential (2010) models exact exchange, and jumps when an electron is added. It runs self-consistently on the ground state's structure, in any antiferromagnetic order, without spin–orbit coupling. Against measured gaps (Tran and Blaha's list, 2017), at measured cells, ours err by 0.35 eV without bias for 29 common s–p semiconductors. They average 0.8 eV too high for 19 wide-gap insulators, and 0.9 too low for four copper(I) compounds. GPAW gives the levels and the discontinuity, and our own scripts find the band edges. Any check in JDFTx uses pseudopotentials from an atomic solver of our own, since it can't read GPAW's files."}, "values": {"band_gap_in_GLLB-SC_in_eV": 0, "excess_of_the_least_direct_gap_over_the_band_gap_in_GLLB-SC_in_eV": null}, "structure": {"cell": {"a": 5.664, "c": 11.286}, "sites": [["Cu", "2a", 0, 0, 0], ["Cu", "4d", 0, 0.5, 0.25], ["Sb", "2b", 0, 0, 0.5], ["Se", "8i", 0.2343, 0.2343, 0.1337]], "relaxed_in": "r²SCAN", "starting_structure": "a measured one from the Crystallography Open Database"}, "notes_on_the_results": {"notes": ["Band gap in GLLB-SC, by GPAW, on the structure that r²SCAN gave: none, as the valence and conduction bands overlap, by at least 0.33 eV. The valence bands' top is at Γ, and the conduction bands' bottom at the zone-boundary point k = (0.5, 0.5, 0). The bands cross or nearly do, for instance at Γ. It was run without spin, as the ground state has no moments, so a gap that needs moments, as a Mott insulator's does, would be missed. Here k is in the reciprocal axes of the conventional cell.", "With no gap between the Kohn–Sham levels, there is no derivative discontinuity to add.", "Band gap in r²SCAN itself, by our DFT code in the ground state: none, as the valence and conduction bands overlap, by at least 0.48 eV. The valence bands' top is at Γ, and the conduction bands' bottom at a point near k = (0.51, 0.49, 0.13). The bands cross or nearly do, for instance at Γ."]}, "run_times": {"this_calculation": ["GPAW, GLLB-SC ground state and band-edge search (8 atoms, 147 k-points): 3.6 min on 16 vCPUs (AMD EPYC)."]}}